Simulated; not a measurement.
{"formula": "C16H16Cl2N4O6", "space_group": "P-1", "property": "spin–orbit splittings at the band edges", "method": {"name": "r²SCAN with spin–orbit coupling", "program": "dft", "known_error": "In our tests on 11 semiconductors with no atom heavier than tellurium, r²SCAN's split-off energies were typically 5% under the measured ones (in Carrier and Wei, arXiv:cond-mat/0403409), while its gaps are usually too narrow, and its spin splittings have had only one test against measurement (Sakano et al., arXiv:1205.3005)."}, "notes": ["The bands, and so the gap, were made self-consistent with spin–orbit coupling, with no atom moved.", "The crystal has an inversion, which with time reversal keeps every level twofold, so no band's spins are split.", "Coordinates of k are in the reciprocal axes of the conventional cell.", "The remaining notes are on the crystal's structure and ground state.", "In a crystal of molecules, the gap in r²SCAN+rVV10 was typically 35 to 45% narrower than by G₀W₀ in our tests."], "values": {"r²SCAN_gap_without_the_coupling_eV": 2.74, "r²SCAN_gap_with_the_coupling_eV": 2.74, "valence_top_at": "near k = (0.04, 0.25, 0.17)", "conduction_bottom_at": "zone-boundary point k = (0, 0.5, 0)", "valence_spin_splitting_meV": 0, "valence_spin_splitting_coefficient_α_eV_Å": 0, "conduction_spin_splitting_meV": 0, "conduction_spin_splitting_coefficient_α_eV_Å": 0}, "structure": {"cell": {"a": 6.676, "b": 8.557, "c": 8.869, "alpha": 64.2, "beta": 84.25, "gamma": 89.13}, "sites": [["C", "2i", 0.0906, 0.0908, 0.3438], ["C", "2i", 0.1797, 0.1957, 0.1689], ["C", "2i", 0.1787, 0.9443, 0.4628], ["C", "2i", 0.1972, 0.3748, 0.0985], ["C", "2i", 0.2836, 0.4649, 0.933], ["C", "2i", 0.3212, 0.196, 0.9146], ["C", "2i", 0.3485, 0.3743, 0.8411], ["C", "2i", 0.3876, 0.8911, 0.4289], ["H", "2i", 0.1095, 0.3244, 0.5917], ["H", "2i", 0.1457, 0.4422, 0.1732], ["H", "2i", 0.1918, 0.4786, 0.4197], ["H", "2i", 0.215, -0.0214, 0.1252], ["H", "2i", 0.2978, 0.6056, 0.8752], ["H", "2i", 0.3598, 0.1161, 0.8494], ["H", "2i", 0.4139, 0.4401, 0.7122], ["H", "2i", 0.4269, 0.2931, 0.4917], ["O", "2i", 0.2113, 0.3566, 0.4947], ["O", "2i", 0.4265, 0.7321, 0.532], ["O", "2i", 0.4922, 0.007, 0.6823], ["N", "2i", 0.086, 0.8555, 0.6164], ["N", "2i", 0.2393, 0.1133, 0.0737], ["Cl", "2i", 0.1411, 0.7274, 0.2179]], "relaxed_in": "r²SCAN+rVV10", "starting_structure": "a measured one from the Crystallography Open Database"}, "ground_state": {"method": "r²SCAN+rVV10", "program": "dft", "energy_above_hull_meV_per_atom": 218, "magnetic_order": "none"}, "notes_on_the_results": {"notes": ["Without the coupling, neither edge is a threefold level that lies clear of the other bands, so no split-off energy is given.", "The remaining notes are on the crystal's structure and ground state.", "Its volume ends 5% smaller than in the measured structure from which it began. The calculation leaves out thermal and zero-point expansion."]}, "run_times": {"this_property": ["r²SCAN single point, 2 runs (44 atoms): 8 s (36 k-points) and 16 s (96 k-points) on 16 vCPUs (AMD EPYC).", "r²SCAN single point with band energies, 2 runs (44 atoms, 36 k-points): 14 s (bands at 45 k-points) and 26 s (bands at 106 k-points) on 16 vCPUs (AMD EPYC).", "r²SCAN+SOC single point with band energies (44 atoms, 36 k-points, with a search for the band edges over many further k-points): 26 s on 16 vCPUs (AMD EPYC).", "Together these used 24 vCPU-minutes."]}}